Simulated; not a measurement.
{"property": "binding energies and charge levels of a defect pair", "host": "silicon", "formula": "Si", "space_group": "Fd-3m", "defect": "In on a site of Si next to Zn on a site of Si", "symbol": "In_Si–Zn_Si", "method": "The defects' values and the gaps are calculated by DFT, and not measured. The main ones are the hybrid HSE06's, with r²SCAN's beside them where those were obtained. The program is the DFT code, a plane-wave PAW code, at 420 eV, with one mean-value k-point in each supercell. In every functional the cell is held at r²SCAN's lattice, and the host's sites and the distances between them are r²SCAN's. At each charge r²SCAN relaxed many starts in the small cell (sites, bonds made or broken, spins and random moves), and the best of those in the main cell. HSE06 then relaxed the best few at the charges that might be stable, with further starts where a carrier might settle on one atom. In the main cell the lowest states' energies add r²SCAN's change from that k-point to a 2×2×2 mesh. Charged cells have Kumagai and Oba's correction (Phys. Rev. B 89, 195205), by our own code, with the static permittivity. Band edges are the perfect crystal's in the same functional, a hybrid's from a coarse mesh plus r²SCAN's change to a fine one, and they aren't shifted to the measured gap. As a check of the size, r²SCAN's lowest structures were relaxed again in the large cell. There is no spin–orbit coupling, dispersion term or vibrational energy. Each run's spin is collinear and fixed. Open shells with no net spin were tried only on dangling bonds in a covalent crystal, or where some moments had turned over by themselves. Holes on separate anions were mostly tried only with parallel spins, so their net spin is undecided.", "known_error": "Against 60 measured levels of pairs, most of them in Si and none a deep one in an oxide, this method's HSE06 missed by 0.09 eV on average and by at most 0.42, so close levels or spins may be in the wrong order, and 14 of the 60 came out metastable or at or beyond a band's edge. Against 18 measured binding energies HSE06 missed by 0.21 eV on average and by at most 0.74, nearly always binding too strongly. Other functionals' values weren't checked against measurements. Levels in wide-gap oxides and nitrides are probably less sure, since they move with the share of exact exchange. The large cell moved about 95% of r²SCAN's levels and bindings by 0.09 eV or less, though it tends to move a layered host's further. Searching 61 defects again, with three times the random moves, found a lower state in HSE06 for 5 of them, by 0.2 to 0.5 eV, and at 7 of 183 stable charges.", "definitions": "The two parts are nearest neighbours of their kinds of site, and an interstitial lies beside its partner or on an atom beside it. A binding energy is the separate parts' energy less the pair's, so it's positive where they attract. At a fixed charge the parts share it in the cheapest way that their counted states allow, which may leave a hole (h⁺) or an electron (e⁻) to the crystal. At a given Fermi level each has its own stable charge, and electrons come and go at that level. A neutral defect is the lowest of its neutral state and its charged ones with their carriers given to the crystal, at the band's edge or self-trapped. Each charge has the lowest sites, shape and spin that were found for it, so a level may join states on unlike sites. Levels are thermodynamic. Stable charges, structures and unlabelled values are HSE06's. A level at or just beyond an edge is of a localised state, and may lie inside the real gap, above all where HSE06's is too narrow. Another functional's values are for the same charges, from its own valence band, and may lie outside its own gap. They're left out where no such state was obtained in it, or its lowest isn't counted. A state isn't counted if a carrier has over 30% of its weight spread on the far half of the atoms, so shallow, hydrogen-like levels are missing, and such a donor or acceptor shows as charged across the gap. Nor is one in which the host breaks down at an extreme charge, by joining its anions with more holes than the parts bring or by further atoms leaving their sites, though most that have a milder charge's shape do count, as do most pairs with v_O at +2. Such states weren't searched in full. A state's energy is its cell's less the perfect cell's, with its electrons exchanged at the valence band's top and no reservoir for its atoms. Its nearest atoms are in Å from its middle. An atom's moment is the spin in its share of the cell, which can be a neighbour's dangling bond's. A small v is a vacancy.", "notes_with_values_in_HSE06_unless_they_name_another_method": ["Some of these results are doubtful; see the notes after them."], "band_gap_eV": {"HSE06": 1.14, "r2SCAN": 0.77}, "binding_energies": {"at_fixed_charge": [{"reaction": "In_Si(0) + Zn_Si(0) → In_Si–Zn_Si(0)", "binding_eV": {"HSE06": 1.41}}, {"reaction": "In_Si(-1) + Zn_Si(0) → In_Si–Zn_Si(-1)", "binding_eV": {"HSE06": 1.29, "r2SCAN": 1.07, "r2SCAN_in_the_large_cell": 1.05}}], "by_fermi_level_in_HSE06": [{"fermi_level": "the valence band's top", "reaction": "In_Si(0) + Zn_Si(0) → In_Si–Zn_Si(0)", "binding_eV": {"HSE06": 1.41}}, {"fermi_level": "mid-gap", "reaction": "In_Si(-1) + Zn_Si(-1) → In_Si–Zn_Si(-1) + e⁻", "binding_eV": {"HSE06": 1.03}}, {"fermi_level": "the conduction band's bottom", "reaction": "In_Si(-1) + Zn_Si(-2) → In_Si–Zn_Si(-1) + 2 e⁻", "binding_eV": {"HSE06": -0.06}}], "between_neutral_defects_in_HSE06": {"binding_eV": {"HSE06": 1.41}, "with_their_carriers_in_the_crystal": []}}, "stable_charges_in_HSE06": [0, -1], "charge_transition_levels": [{"transition": "(0/-1)", "above_valence_band_eV": {"HSE06": 0.26, "r2SCAN": 0.17, "r2SCAN_in_the_large_cell": 0.17}, "below_conduction_band_in_HSE06_eV": 0.88}], "parts_alone": {"In_Si": {"stable_charges_in_HSE06": [0, -1], "charge_transition_levels": [{"transition": "(0/-1)", "above_valence_band_eV": {"HSE06": 0.14}, "below_conduction_band_in_HSE06_eV": 1.01}]}, "Zn_Si": {"stable_charges_in_HSE06": [0, -1, -2], "charge_transition_levels": [{"transition": "(0/-1)", "above_valence_band_eV": {"HSE06": 0.32, "r2SCAN": 0.18, "r2SCAN_in_the_large_cell": 0.2}, "below_conduction_band_in_HSE06_eV": 0.83}, {"transition": "(-1/-2)", "above_valence_band_eV": {"HSE06": 0.63, "r2SCAN": 0.45, "r2SCAN_in_the_large_cell": 0.46}, "below_conduction_band_in_HSE06_eV": 0.52}], "levels_at_or_just_beyond_an_edge_in_HSE06": [{"transition": "(+1/0)", "above_valence_band_eV": {"HSE06": 0.01, "r2SCAN": -0.06, "r2SCAN_in_the_large_cell": -0.04}, "below_conduction_band_in_HSE06_eV": 1.14}]}}, "states": [{"method": "HSE06, with r²SCAN's change to the finer mesh in its energy", "charge": 1, "stable_for_fermi_levels_eV": null, "net_spin_μB": 0, "structure": "One Zn lies 0.45 Å from a 4-fold site of Si, with 3 Si at 2.31 to 2.41 Å and 1 In at 2.87 Å. One In lies on a 4-fold site of Si, with 3 Si at 2.51 to 2.56 Å and 1 Zn at 2.87 Å. Those two atoms are 2.87 Å apart.", "energy_eV": {"HSE06": -7645.18}, "of_which_Kumagai_Oba_correction_eV": 0.099}, {"method": "HSE06, with r²SCAN's change to the finer mesh in its energy", "charge": 0, "stable_for_fermi_levels_eV": [0.0, 0.26], "net_spin_μB": 1, "structure": "One Zn lies 0.44 Å from a 4-fold site of Si, with 3 Si at 2.32 to 2.38 Å and 1 In at 2.89 Å. One In lies on a 4-fold site of Si, with 3 Si at 2.51 to 2.53 Å and 1 Zn at 2.89 Å. Those two atoms are 2.89 Å apart. Its largest moments, in μB, are 0.13 on Si and 0.13 on Si.", "energy_eV": {"HSE06": -7645.183}, "of_which_Kumagai_Oba_correction_eV": 0, "nearest_atoms": ["Zn 0.85 0.85 0.80", "In -0.85 -0.85 -0.80", "Si 1.97 1.98 -0.89", "Si 1.93 -0.90 2.00", "Si -0.90 1.93 2.00", "Si -2.23 -2.23 0.78", "Si -2.21 0.76 -2.21", "Si 0.76 -2.21 -2.21"]}, {"method": "HSE06, with r²SCAN's change to the finer mesh in its energy", "charge": -1, "stable_for_fermi_levels_eV": [0.26, 1.14], "net_spin_μB": 0, "structure": "One Zn lies 0.43 Å from a 4-fold site of Si, with 3 Si at 2.33 Å and 1 In at 2.91 Å. One In lies on a 4-fold site of Si, with 3 Si at 2.51 to 2.52 Å and 1 Zn at 2.91 Å. Those two atoms are 2.91 Å apart.", "energy_eV": {"HSE06": -7644.924}, "of_which_Kumagai_Oba_correction_eV": 0.065, "nearest_atoms": ["Zn 0.84 -0.83 -0.84", "In -0.84 0.83 0.84", "Si 1.96 0.88 -1.96", "Si -0.88 -1.95 -1.95", "Si 1.95 -1.94 0.88", "Si -2.21 -0.77 2.21", "Si 0.78 2.20 2.20", "Si -2.20 2.20 -0.78"]}, {"method": "HSE06, with r²SCAN's change to the finer mesh in its energy", "charge": -2, "stable_for_fermi_levels_eV": null, "net_spin_μB": 1, "structure": "One Zn lies 0.35 Å from a 4-fold site of Si, with 3 Si at 2.33 Å and 1 In at 2.66 Å. One In lies on a 4-fold site of Si, with 3 Si at 2.52 to 2.53 Å and 1 Zn at 2.66 Å. Those two atoms are 2.66 Å apart. Its largest moments, in μB, are 0.27 on In and 0.21 on Zn.", "energy_eV": {"HSE06": -7643.513}, "of_which_Kumagai_Oba_correction_eV": 0.331}], "search": {"charges_tried": [-5, -4, -3, -2, -1, 0, 1, 2, 3], "r2SCAN_relaxations_in_the_small_cell": 283, "r2SCAN_relaxations_in_the_main_cell": 15, "HSE06_relaxations": 6}, "host_crystal": {"lattice": "relaxed in r²SCAN", "primitive_cell_Å": ["0.0000 2.7221 -2.7221", "-2.7221 -2.7221 0.0000", "0.0000 2.7221 2.7221"], "atoms_Å": ["Si -2.0415 0.6805 -2.0416", "Si -0.6805 2.0416 2.0416"], "static_permittivity_in_r2SCAN_xx_yy_zz": [11.7, 11.7, 11.7], "supercells": {"small": {"atoms": 64, "nearest_image_Å": 10.9}, "main": {"atoms": 216, "nearest_image_Å": 16.3, "matrix": [[-3, -6, -3], [-3, 0, 3], [-3, 0, -3]], "k_point": [0.23, -0.23, -0.25]}, "large": {"atoms": 512, "nearest_image_Å": 21.8}}}, "notes_on_the_results": {"notes_with_values_in_HSE06_unless_they_name_another_method": ["Zn_Si(+1) has another spin within 0.1 eV, so its spin is undecided."]}, "run_times": ["search of many r²SCAN relaxations, four at a time, in the small cell, 13 runs (64 atoms): 190 to 871 s each on 16 vCPUs (AMD EPYC).", "r²SCAN relaxation, in the main cell, 19 runs: 70 to 792 s each on 8 vCPUs (AMD EPYC).", "HSE06 band edges, in the primitive cell (2 atoms): 7 s on 32 vCPUs (AMD EPYC).", "r²SCAN band edges, in the primitive cell, 2 runs (2 atoms): 6 to 14 s each on 32 vCPUs (AMD EPYC).", "HSE06 relaxation, in the main cell, 7 runs: 7 to 18 s each on one H100.", "r²SCAN single point, in the main cell on 2×2×2 k-points, 16 runs: 87 to 301 s each on 16 vCPUs (AMD EPYC).", "r²SCAN single point, in the main cell, 5 runs: 59 to 142 s each on 8 vCPUs (AMD EPYC, Intel Xeon).", "r²SCAN relaxation, in the large cell: 113 s on 32 vCPUs (AMD EPYC).", "r²SCAN relaxation, in the large cell, 3 runs: 9 to 14 s each on one H100."]}